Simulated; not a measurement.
{"formula": "MnPtGa", "space_group": "P6_3/mmc", "property": "relaxed structure and ground state", "method": {"name": "AM05", "program": "VASP 6.6.1", "in_general": "The crystal is relaxed with density functional theory in VASP, a plane-wave PAW code, using AM05, a GGA functional, with spin. DFT starts from a learned potential's guess (PET-MAD or PET-OMat) where that lies near the starting structure, and from the starting structure too where the guess goes far. A few collinear magnetic orders are tried wherever a moment survives, and the relaxation keeps the starting symmetry unless such an order lowers it. All this is at 0 K, for perfectly ordered crystals, without zero-point energy, spin–orbit coupling, a Hubbard U or long-range dispersion forces. VASP gives the energies, forces and stresses, and our own optimiser moves the atoms and the cell, with the stress corrected for the finite cutoff."}, "caution": "Some of these results are doubtful; see the notes after them.", "structure": {"cell": {"a": 4.284, "c": 5.383}, "sites": [["Mn", "2a", 0, 0, 0], ["Pt", "2c", "1/3", "2/3", 0.25], ["Ga", "2d", "1/3", "2/3", 0.75]], "relaxed_in": "AM05", "starting_structure": "a measured one from the Crystallography Open Database", "before_relaxation": {"space_group": "P6_3/mmc", "cell": {"a": 4.328, "c": 5.576}, "sites": [["Mn", "2a", 0, 0, 0], ["Pt", "2c", "1/3", "2/3", 0.25], ["Ga", "2d", "1/3", "2/3", 0.75]]}}, "values": {"volume_Å3_per_atom": 14.26, "density_g_per_cm3": 12.41, "formation_energy_eV_per_atom": -0.416, "band_gap_eV": 0.0, "magnetic_order": "antiferromagnetic", "net_spin_moment_μB_per_formula_unit": 0.0, "largest_atomic_spin_moment_μB": 3.38}, "measured": ["Measured at an unlisted temperature: a = 4.328 Å and c = 5.576 Å (Journal of the Less-Common Metals 99, 125, 1984; COD 1523336). The relaxed volume is 5.4% smaller."], "notes_on_the_results": {"notes": ["Relaxed MnPtGa: space group P6_3/mmc, 6 atoms in the primitive cell, 14.26 Å³ per atom, 12.41 g/cm³", "Neighbours: Mn has 2 Mn at 2.69 Å, 6 Pt at 2.82 Å and 6 Ga at 2.82 Å. Pt has 5 Ga (3 at 2.47 and 2 at 2.69 Å) and 6 Mn at 2.82 Å. Ga has 5 Pt (3 at 2.47 and 2 at 2.69 Å) and 6 Mn at 2.82 Å. The shortest Pt–Pt distance is 3.66 Å and Ga–Ga 3.66 Å.", "Formation energy: −0.416 eV per atom, from fcc Mn (space group Fm-3m, not its usual form), fcc Pt (space group Fm-3m) and α-Ga (space group Cmce).", "Magnetism: antiferromagnetic, with no net moment. Spins are opposed in half of the Mn–Mn pairs at 2.69 Å. The spins form (001) layers 2.7 Å apart, two up and two down. The moments within atomic spheres, whose radii are about 0.4 of each atom's shortest bond and so grow with it, are Mn ±3.38; Pt ±0.10 and 0.00; Ga ±0.04 and 0.00 μB.", "This is the lowest state found from six collinear starts. On the structure relaxed from parallel spins, rougher runs with fewer k-points give the states these energies in meV per Mn, by the share of Mn–Mn pairs that are opposed: parallel, 0; this order (half at 2.66 Å and none at 4.29 Å), +4.6; all at 2.66 Å and none at 4.29 Å, +25; none at 2.66 Å and 2/3 at 4.29 Å, +58. With each relaxed and with the full k-points, this state lies 6.0 meV per Mn below parallel spins. The list leaves out further states, from +74 up.", "This order shifts atoms by up to 0.01 Å, which is averaged out in the structure above.", "Band gap (AM05): none, so it is a metal. The density of states at the Fermi level, averaged over about 0.1 eV, is 0.60 per eV per atom."]}, "run_times": {"this_calculation": ["VASP, AM05 single point, 11 runs (spin-polarised): from 26 s (6 atoms, 100 k-points, light settings) to 3.8 min (12 atoms, 324 k-points) on 16 vCPUs, summing to 22 min.", "The learned potential PET-OMat, finite-difference Hessian to precondition DFT's relaxation, 5 runs: from 9 s (12 atoms) to 10 s (6 atoms) on 4 vCPUs (AMD EPYC), summing to 47 s.", "VASP, AM05 relaxation, 5 runs (spin-polarised): from 2.0 min (6 atoms, 294 k-points, 3 steps) to 7.2 min (12 atoms, 324 k-points, 3 steps) on 16 vCPUs (AMD EPYC), summing to 20 min.", "VASP, AM05 single point with band energies (12 atoms, 324 k-points, bands at 71 k-points, spin-polarised): 8.2 min on 16 vCPUs (AMD EPYC).", "Together these used 13 vCPU-hours."]}}